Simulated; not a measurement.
{"property": "capture of carriers at a defect's level", "host": "SiGe, ordered as zinc blende (the real alloy is random)", "formula": "SiGe", "space_group": "F-43m", "defect": "Y on a site of Si", "symbol": "Y_Si", "level": "(0/-1)", "series": ["Capture at the levels of Y_Si in SiGe, ordered as zinc blende (the real alloy is random)", "Capture at the (0/-1) level of Y_Si in SiGe, ordered as zinc blende (the real alloy is random), alone and with a neighbouring defect", "Capture at the (0/-1) level of defects on a site of Si in SiGe, ordered as zinc blende (the real alloy is random)", "Capture at the (0/-1) level of Y on a group-IV site, in several hosts"], "method": "Every value is calculated by DFT, and not measured, in our plane-wave PAW DFT code. Each is under its method's name: the screened hybrid HSE06; DD-r²SCAN, which is r²SCAN with a share of 1/ε∞ = 0.081 of unscreened exact exchange; the middle-range hybrid HISS; or plain r²SCAN, whose gap is too narrow. The cell has 216 sites, on r²SCAN's lattice, with a shifted 2×2×2 k-mesh and smooth cutoffs centred on 360 eV (HSE06 and HISS) and 390 eV (DD-r²SCAN and r²SCAN). The defect's runs and the band edges take large frozen cores for Ge. Each charge's start came from a search of many sites, shapes and spins in r²SCAN and HSE06. HSE06 relaxed those starts. To find two states that a downhill path joins, one charge's structure is then given the other charge and relaxed. Each method relaxed both states at those spins, and followed each along the line through the minima, with closed shells kept unpolarised. Lower electronic states were searched for at both minima's structures, and not at the other points. The points take a looser SCF tolerance than the default, which moved a test's energy by under 0.2 meV. Where the carrier leaves its orbital on the defect, the difference of the two curves is extended as a straight line. Levels have Kumagai and Oba's correction (Phys. Rev. B 89, 195205), and count from that method's own band edges. Cross-sections follow Alkauskas, Yan and Van de Walle (Phys. Rev. B 90, 075202), on each method's anharmonic curves. All take HSE06's electron–phonon coupling with the bands within 26 meV of the edge, uncorrected for the cell's charge, and a point charge's Sommerfeld factor at HSE06's harmonic mean mass. That analysis is by our own code. There is no spin–orbit coupling, dispersion term, vibrational entropy or narrowing of the gap by vibrations.", "lab_check": {"result": "This kind missed most of the marks that were set before it was compared with measurements. Only its levels passed. The figures are HSE06's, mostly for Si, Ge and GaN, and no gate oxide or silicon nitride was checked.", "levels": "Passed in HSE06 and DD-r²SCAN, and missed in the other two. 55 of 57 were found, and missed by 0.13 eV on average (10% of the gap), and by up to 0.67. DD-r²SCAN's missed by 0.13, HISS's by 0.18 and r²SCAN's by 0.28. Differences within a host missed by 0.14 eV, which is 90% of their mean size, though those over 0.2 eV had the right sign in 93% of pairs. The only three in oxides (Ga₂O₃ and ZnO) were all about 0.4 eV too shallow (34 to 71% of their depth). HSE06's gaps of GaN and AlN are 8% too narrow, and the other hybrids' 5 to 16% too wide. Oxides' gaps may be further off.", "relaxation_energies": "Missed. 20 were too large by 0.17 eV on average (53% of the measured mean), as an offset and not a factor, and the other hybrids' were larger still. In GaN about 0.07 eV of that comes from how the measured ones are defined. Changes within a host were good to 28%, and those over 0.1 eV had the right sign in 96% of pairs. Ten phonon energies were 37% too low, largely as they leave out the ions beyond the cell.", "light": "Missed. All 16 energies were too low, by 0.45 eV on average (17%; DD-r²SCAN's missed by 12% and HISS's by 11%) and by up to 1.3 in ZnO, though changes over 0.2 eV within a host all had the right sign. Ten widths in GaN were within 11% on average, but their order was unreliable.", "cross_sections": "Missed badly. 30 of 44 got a value. The 16 that release under three times their relaxation energy were off by a median factor of 10, and by up to 10⁵. The other 14 were off by a median factor of about 6,000, and by up to 10¹⁰ or more, nearly all too low, as were all 7 at attractive centres.", "barriers": "Missed. The cross-sections' own had a value for only 11, which missed by 0.02 eV on average, or as much as their size. Of the 16 classical barriers on the curves, 8 were under 0.1 eV, and the rest were 0.12 to 2.3 eV. So a high barrier or a small cross-section here doesn't show that the real capture is slow."}, "known_error": "A random sample, of 69 levels of 25 defects, was repeated in HSE06 in a cell about twice as large, at one k-point. In gaps over 2 eV the levels moved by 0.3% of the gap on average, the relaxation energies by 1.5% of their mean and the barriers by 5% of theirs. In narrower gaps those were 1.3%, 7% and 27%, the last mostly in a few cases. Cross-sections typically moved under twofold, but at worst by over 10⁵ (in Ge). By the later, fuller set of those repeats, about one in nine distances between the minima, and one in seven Huang–Rhys factors, moved by 10% or more. Searching 26 crossings in all coordinates changed their barriers by about 20% of their mean, and lowered 5 by over 0.1 eV. In a small cell, VASP's HSE06 repeated 172 sums of the two relaxation energies to 0.3% of their mean in the wider gaps, and to 0.5% in the narrower. In one more it ended in another electronic state, and was 55% higher. A barrier that rests on an extended curve is rough. Searching 47 defects again, with three times the random moves, found a state that was over 0.1 eV lower at 5 of their 154 stable charges (3%), all in oxides.", "definitions": "Q is the mass-weighted distance along the straight line from the higher charge's minimum (x = 0) to the lower's (x = 1). A charge's relaxation energy is its energy at the other's structure above its own minimum. Its phonon energy is from the cell's curvature along Q about that minimum, and its Huang–Rhys factor counts the phonons in its relaxation. A barrier on the curves is the least classical energy at which the two states meet, with the carrier at its band's edge. Tunnelling or a crossing off the line can make a real activation energy far lower, and a repulsive centre's field adds to it. Marcus's is (released − λ)²/4λ, for the mean relaxation energy λ, where the two are within twofold. A capture is inverted if it releases more than the final charge's relaxation energy. Light's energies are vertical ones, between the level and that band's edge. They're given where they lie in the gap and both charges keep the carrier on the defect, and don't show that it glows. A width is at half height, for a Gaussian. It takes one vibration along the line for all those in the cell, and so is narrower than they would give wherever soft and stiff ones both take part. A cross-section is for direct capture by many phonons alone, into one final structure, and is the coefficient over √(3kT/m), with the density-of-states mass. It leaves out capture through excited or hydrogen-like states, other vibrations, Auger capture and light, so a real one can be far larger. The carrier is taken to be in its band, though many oxides trap holes by themselves. A host's atom between the sites, with an empty site beside it, has sometimes just swung aside by about 1 Å, with its bonds whole. A small v is a vacancy.", "band_gap_eV": {"HSE06": 1.09, "DD-r²SCAN": 1.1, "HISS": 1.35, "r²SCAN": 0.77}, "level_above_valence_band_eV": {"HSE06": 0.32, "DD-r²SCAN": 0.4, "HISS": 0.59, "r²SCAN": 0.22}, "distance_between_the_minima_u½Å": {"HSE06": 4.01, "DD-r²SCAN": 4.66, "HISS": 4.9, "r²SCAN": 5.35}, "longest_move_of_an_atom_Å": {"HSE06": 0.33, "DD-r²SCAN": 0.39, "HISS": 0.4, "r²SCAN": 0.38}, "states": [{"charge": 0, "net_spin_μB": 1, "structure_in_HSE06": "One Y lies 0.65 Å from a 4-fold site of Si, with 4 Ge at 2.75 to 2.82 Å and 3 Si at 3.49 to 3.56 Å. One Ge lies between the sites, with 3 Si at 2.38 to 2.39 Å and 1 Y at 2.82 Å. A 4-fold site of Ge is empty, 1.75 Å from the Y and 1.07 Å from the Ge. Those two atoms are 2.82 Å apart.", "relaxation_energy_eV": {"HSE06": 0.17, "DD-r²SCAN": 0.19, "HISS": 0.21, "r²SCAN": 0.16}, "phonon_energy_meV": {"HSE06": 8, "DD-r²SCAN": 7, "HISS": 8, "r²SCAN": 6}, "Huang_Rhys_factor": {"HSE06": 21.0, "DD-r²SCAN": 25.0, "HISS": 27.0, "r²SCAN": 27.0}}, {"charge": -1, "net_spin_μB": 0, "structure_in_HSE06": "One Y lies 0.88 Å from a 4-fold site of Si, with 4 Ge at 2.80 to 2.92 Å and 3 Si at 3.31 Å. One Ge lies between the sites, with 3 Si at 2.43 Å, 1 Y at 2.92 Å and 3 Ge at 2.97 Å. A 4-fold site of Ge is empty, 1.52 Å from the Y and 1.40 Å from the Ge. Those two atoms are 2.92 Å apart.", "relaxation_energy_eV": {"HSE06": 0.17, "DD-r²SCAN": 0.13, "HISS": 0.12, "r²SCAN": 0.17}, "phonon_energy_meV": {"HSE06": 11, "DD-r²SCAN": 10, "HISS": 10, "r²SCAN": 9}, "Huang_Rhys_factor": {"HSE06": 15.0, "DD-r²SCAN": 13.0, "HISS": 11.0, "r²SCAN": 18.0}}], "electron_capture": {"reaction": "Y_Si(0) + e⁻ → Y_Si(-1)", "centre": "neutral", "energy_released_eV": {"HSE06": 0.77, "DD-r²SCAN": 0.69, "HISS": 0.76, "r²SCAN": 0.55}, "barrier_on_the_curves_eV": {"HSE06": "not found, as the level stops moving", "DD-r²SCAN": "not found, as the level stops moving", "HISS": "not found, as the level stops moving", "r²SCAN": "not found, as the level stops moving"}, "Marcus's_barrier_eV": {"HSE06": 0.52, "DD-r²SCAN": 0.45, "HISS": 0.54, "r²SCAN": 0.22}, "emitted_light_eV": {"HSE06": 0.6, "DD-r²SCAN": 0.56, "HISS": 0.64, "r²SCAN": 0.38}, "its_width_at_0_K_eV": {"HSE06": 0.08, "DD-r²SCAN": 0.04, "r²SCAN": 0.06}, "absorbed_light_that_frees_the_carrier_eV": {"HSE06": 0.95, "DD-r²SCAN": 0.88, "HISS": 0.97, "r²SCAN": 0.72}, "no_cross_section": "The curves give none."}, "hole_capture": {"reaction": "Y_Si(-1) + h⁺ → Y_Si(0)", "centre": "attractive", "energy_released_eV": {"HSE06": 0.32, "DD-r²SCAN": 0.4, "HISS": 0.59, "r²SCAN": 0.22}, "barrier_rests_on_an_extended_curve_in": "HSE06, DD-r²SCAN, HISS and r²SCAN", "barrier_on_the_curves_eV": {"HSE06": 0.04, "DD-r²SCAN": 0.09, "HISS": 0.24, "r²SCAN": 0.01}, "Marcus's_barrier_eV": {"HSE06": 0.03, "DD-r²SCAN": 0.09, "HISS": 0.28, "r²SCAN": 0.0}, "emitted_light_eV": {"HSE06": 0.15, "DD-r²SCAN": 0.22, "HISS": 0.38, "r²SCAN": 0.06}, "its_width_at_0_K_eV": {"HSE06": 0.1, "DD-r²SCAN": 0.1, "HISS": 0.11}, "absorbed_light_that_frees_the_carrier_eV": {"HSE06": 0.49, "DD-r²SCAN": 0.54, "HISS": 0.71, "r²SCAN": 0.39}, "doubts_on_the_cross_section": "A value over 9.2e-14 cm² passes what s-wave scattering allows at 300 K, so it only shows that the capture is very fast.", "direct_multiphonon_cross_section_at_300_K_cm²": {"HSE06": 3.1e-14, "DD-r²SCAN": 8.4e-15, "HISS": 6.5e-17, "r²SCAN": 1.5e-13}, "its_range_among_the_hybrids_in_decades": 2.7, "in_HSE06": {"coupling_eV_per_u½Å": 0.0085, "coupling_taken_at": "Y_Si(0)", "Sommerfeld_factor_at_300_K": 5.4, "coefficient_at_300_K_cm³_per_s": 5.4e-07, "cross_section_cm²": {"150 K": 2.5e-14, "450 K": 2.8e-14}, "its_activation_energy_near_300_K_eV": 0.0}}, "agreement_between_methods": {"the_level_lies": {"in the gap's lower half": "HSE06, DD-r²SCAN, HISS and r²SCAN"}, "the_electron's_capture_is": {"inverted": "HSE06, DD-r²SCAN, HISS and r²SCAN"}, "the_hole's_capture_is": {"inverted": "HSE06, DD-r²SCAN, HISS and r²SCAN"}, "range_of_λ_among_the_hybrids_as_percent_of_its_mean": 8}, "atoms_in_HSE06": {"orbital_that_takes_the_carrier": "By Löwdin's projections at x = 0.5 and one k-point, which can make like atoms differ, it has 39% on Ge1 (mostly p), and 9% on the half of the atoms that is furthest from the defect.", "bonds_and_near_distances_that_change_most_Å_from_0_to_-1": ["Si1–Y1 3.556 → 3.306", "Si2–Y1 3.504 → 3.306", "Si3–Y1 3.489 → 3.305", "Y1–Ge1 2.819 → 2.920", "Ge2–Y1 2.750 → 2.803", "Si1–Ge1 2.380 → 2.429"], "columns": "atom | place at x = 0, in Å from the defect's middle | move to x = 1, in Å | moments at x = 0 and 1, in μB", "nearest_atoms": ["Y1 | 0.89 0.90 0.85 | -0.14 -0.16 -0.09 | 0.10 0.00", "Ge1 | -0.75 -0.76 -0.73 | -0.19 -0.18 -0.20 | 0.35 0.00", "Si1 | -1.59 -1.60 1.34 | 0.04 0.04 0.01 | 0.03 0.00", "Si2 | 1.31 -1.59 -1.57 | 0.01 0.04 0.03 | 0.03 0.00", "Si3 | -1.59 1.31 -1.57 | 0.03 0.02 0.03 | 0.03 0.00", "Ge2 | 2.71 2.71 -0.14 | -0.08 -0.08 0.04 | 0.01 0.00", "Ge3 | -0.15 2.67 2.70 | 0.03 -0.05 -0.05 | 0.01 0.00", "Ge4 | 2.67 -0.15 2.69 | -0.04 0.03 -0.04 | 0.01 0.00"]}, "curves_in_HSE06": {"columns": "x | Q in u½Å | the cell's energy in eV above its own minimum, of Y_Si(0) | of Y_Si(-1). Brackets mark a point that the curve leaves out, as one charge's electrons are changing their state there or before it, and a dash one that wasn't obtained.", "points": ["-3.68 | -14.75 | 2.514 | –", "-2.76 | -11.06 | 1.284 | –", "-1.84 | -7.37 | 0.478 | (0.572)", "-0.92 | -3.69 | 0.098 | (0.371)", "0.00 | 0.00 | 0.000 | 0.172", "0.25 | 1.00 | 0.009 | 0.109", "0.50 | 2.01 | 0.038 | 0.054", "0.75 | 3.01 | 0.092 | 0.015", "1.00 | 4.01 | 0.173 | 0.000", "1.79 | 7.18 | (0.513) | 0.182", "2.41 | 9.68 | – | 0.612", "3.11 | 12.47 | – | 1.388", "3.88 | 15.58 | – | 2.599"]}, "host_crystal": {"primitive_cell_Å": ["2.7734 -2.7734 0.0000", "-2.7734 0.0000 -2.7734", "2.7734 2.7734 0.0000"], "supercell_matrix": [[3, 6, 3], [3, 0, 3], [3, 0, -3]], "nearest_image_Å": 16.6, "means_over_directions_in_HSE06": {"optical_permittivity": 12.37, "static_permittivity": 12.4}, "masses_of_one_band_and_valley_in_HSE06": {"electron": {"density_of_states": 0.33, "harmonic_mean": 0.26}, "hole": {"density_of_states": 0.46, "harmonic_mean": 0.16}}}, "notes_on_the_results": {"notes_with_values_in_HSE06_unless_they_name_another_method": ["In HSE06, DD-r²SCAN, HISS and r²SCAN the level stops moving along the line before it reaches the conduction band. An excited state, which an extended curve may follow, or other motions could still take it there, so this doesn't show that electrons are captured slowly."]}, "run_times": ["HSE06 relaxation and search for lower electronic states in our DFT code, 3 runs (216 atoms): 35 to 53 s each on one H100.", "HSE06 in our DFT code: both charges' relaxations, the points of both curves, and the searches for lower electronic states (216 atoms): 330 s on one H100.", "HSE06 relaxation of the perfect supercell, and band edges in the primitive cell, in our DFT code (216 atoms): 20 s on one H200.", "HSE06 electron–phonon couplings with the band edges in our DFT code (216 atoms): 299 s on one H100.", "DD-r²SCAN in our DFT code: both charges' relaxations, the points of both curves, and the searches for lower electronic states (216 atoms): 532 s on one H100.", "DD-r²SCAN relaxation of the perfect supercell, and band edges in the primitive cell, in our DFT code (216 atoms): 28 s on one H200.", "HISS in our DFT code: both charges' relaxations, the points of both curves, and the searches for lower electronic states (216 atoms): 393 s on one H100.", "HISS relaxation of the perfect supercell, and band edges in the primitive cell, in our DFT code (216 atoms): 24 s on one H200.", "r²SCAN in our DFT code: both charges' relaxations, the points of both curves, and the searches for lower electronic states (216 atoms): 4,626 s on 32 vCPUs (Intel Xeon).", "r²SCAN relaxation of the perfect supercell, and band edges in the primitive cell, in our DFT code (216 atoms): 45 s on 32 vCPUs (AMD EPYC)."]}